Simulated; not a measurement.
{"formula": "Pd9Au2In", "space_group": "P4/mmm", "property": "plasma frequency and Fermi velocity", "method": {"name": "r²SCAN", "program": "The DFT code and BoltzTraP2 26.3.1", "known_error": "In our tests on 28 metals, its plasma frequencies missed the measured ones by 13% in the median and were mostly too high, most of all in the magnets Fe and FeSn, at 1.7 and 2.6 times the measured."}, "notes": ["BoltzTraP2 interpolated the bands from 12716 irreducible k-points. The sums over the Fermi surface are at 300 K, without spin–orbit coupling. The plasma frequency is Drude's, unscreened. All electrons are taken to have one mean free path λ, which isn't calculated. Correlations that make electrons heavier are left out."], "structure": {"cell": {"a": 3.983, "c": 11.847}, "sites": [["Pd", "1a", 0, 0, 0], ["Pd", "2e", 0, 0.5, 0.5], ["Pd", "2g", 0, 0, 0.3338], ["Pd", "4i", 0, 0.5, 0.1668], ["Au", "2h", 0.5, 0.5, 0.334], ["In", "1c", 0.5, 0.5, 0]], "relaxed_in": "r²SCAN", "starting_structure": "a calculated one from the Alexandria database"}, "values": {"plasma_frequency_eV": 4.94, "rms_fermi_velocity_1e5_m_per_s": 3.8, "resistivity_times_mean_free_path_1e-16_ohm_m2": 9.78, "lowest_plasma_frequency_eV": 4.44, "highest_plasma_frequency_eV": 5.17, "resistivity_times_mean_free_path_along_best_axis_1e-16_ohm_m2": 9.36, "resistivity_times_mean_free_path_along_worst_axis_1e-16_ohm_m2": 10.8}, "ground_state": {"method": "r²SCAN", "program": "dft", "energy_above_hull_meV_per_atom": 10, "magnetic_order": "none"}, "notes_on_the_results": {"notes": ["The plasma frequency is 5.17 eV in the ab plane and 4.44 along c, with a root mean square of 4.94. On their own k-mesh, these sums have 1.01 states per eV and atom at the Fermi level.", "The resistivity times λ is 9.36 × 10⁻¹⁶ Ω m² in the ab plane and 10.8 along c, with a harmonic mean of 9.78."]}, "run_times": {"this_property": ["r²SCAN single point with band energies (12 atoms, 256 k-points, bands at 50 k-points): 35 s on 4 vCPUs (Intel Xeon).", "r²SCAN single point with band energies, 37 runs (12 atoms, 256 k-points): from 14 s (bands at 288 k-points) to 86 s (bands at 707 k-points) on 16 vCPUs, summing to 18 min.", "BoltzTraP2, band interpolation and Boltzmann transport, 5 runs (12 atoms, 13 bands): from 9 s (288 irreducible k-points) to 35 s (1,734 irreducible k-points) on 4 vCPUs (AMD EPYC), summing to 83 s.", "BoltzTraP2, band interpolation and Boltzmann transport, 2 runs (12 atoms, 13 bands): 1.9 min (4,608 irreducible k-points) and 13 min (12,716 irreducible k-points) on 32 vCPUs.", "Together these used 13 vCPU-hours."]}}